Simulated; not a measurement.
{"formula": "InS", "space_group": "R-3m", "property": "lattice thermal conductivity", "of": {"temperature_K": 300}, "method": {"name": "the phonons' Boltzmann equation with three-phonon, four-phonon and isotope scattering, and wave-like tunnelling between branches, on forces from r²SCAN+rVV10", "program": "The DFT code, phono3py 4.13 and FourPhonon 1.3, with our own scripts for the force constants", "known_error": "In our test of r²SCAN+rVV10 near 300 K on 14 crystals of layers or chains, and none of molecules, it was typically a factor of 1.4 from the measured value, and mostly too high."}, "notes": ["The conductivity is a mean over directions, for the perfect lattice as it is at 0 K, whether or not that survives to this temperature.", "The force constants were fitted to the forces in 108 randomly displaced supercells, with Born charges found by perturbation theory with r²SCAN.", "Across weak bonds the value is the least sure: in three layered crystals, other random supercells moved it by 11 to 24%, and the ratio of the best direction to the worst by up to 37%.", "The strongest bonds set the cubic forces' share, which says little of a loosely held atom.", "The carriers' medians are weighted by the heat that each mode carries, and that of the free path needn't be the product of the other two. These medians follow whichever modes still carry the heat, so more scattering can raise them.", "The carriers' speed along a direction is only its part that way, and the figures that name no direction are of the mean.", "Branches are counted from the lowest at each wavevector.", "The phonons' mesh has 3,969 wavevectors, and a listed mode's share of the heat is that of all its equivalent wavevectors together. The modes nearest Γ also stand for the longer waves that the mesh misses, so their shares, and those of the lowest frequencies, depend on the mesh.", "The grains' walls are taken to scatter every phonon. The values by axis within one grain have the bulk crystal's tunnelling.", "Wavevectors q are in the reciprocal axes of the conventional cell.", "The remaining notes are on the crystal's structure and ground state.", "The gap in r²SCAN+rVV10 is typically 20 to 30% too narrow, by our tests."], "caution": "Some of these results are doubtful; see the notes after them.", "structure": {"cell": {"a": 3.875, "c": 24.407}, "sites": [["In", "6c", 0, 0, 0.0572], ["S", "6c", 0, 0, 0.2284]], "relaxed_in": "r²SCAN+rVV10", "starting_structure": "a guess, made by putting other elements into another crystal's structure, and relaxing or resizing it with learned potentials"}, "values": {"conductivity_W_per_m_K": 10, "conductivity_by_axis_W_per_m_K": {"a": 14, "b": 14, "c": 2.1}, "isotopically_pure_conductivity_W_per_m_K": 10, "conductivity_in_100_nm_grains_W_per_m_K": 5.8, "conductivity_by_axis_within_one_100_nm_grain_W_per_m_K": {"a": 8.2, "b": 8.2, "c": 0.97}, "frequency_below_which_heat_is_carried_in_100_nm_grains_cm-1": {"50%": 63, "90%": 104}, "percent_of_heat_by_the_lowest_three_branches_in_100_nm_grains": 60, "lattice_thermal_diffusivity_mm2_per_s": 7.0, "isochoric_heat_capacity_MJ_per_m3_K": 1.45, "heat_carriers": {"median_free_path_nm": 62, "median_speed_km_per_s": 1.8, "median_lifetime_ps": 35, "percent_of_heat_capacity_that_carries_half_the_heat": 3.8}, "heat_carriers_along_the_best_direction": {"median_speed_km_per_s": 1.5, "median_lifetime_ps": 34, "percent_of_heat_capacity_that_carries_half_the_heat": 2.7}, "heat_carriers_along_the_worst_direction": {"median_speed_km_per_s": 1.1, "median_lifetime_ps": 83, "percent_of_heat_capacity_that_carries_half_the_heat": 0.19}, "frequency_below_which_heat_is_carried_cm-1": {"50%": 53, "90%": 95}, "percent_of_heat_by_frequency_cm-1": {"0 to 20": 13, "20 to 40": 22, "40 to 60": 24, "60 to 80": 23, "80 to 100": 10, "100 to 120": 5, "over 120": 3}, "percent_of_heat_by_branch": {"1": 12, "2": 36, "3": 23, "4": 13, "5": 13, "6": 0, "7 to 12": 3}, "modes_that_carry_the_most_heat": [{"branch": 3, "at": "q = (1/21, 0, 0)", "equivalent_wavevectors": 6, "frequency_cm-1": 19, "speed_km_per_s": 4.0, "lifetime_ps": 200, "percent_of_heat": 3.7}, {"branch": 3, "at": "q = (0, 1/21, 1/3)", "equivalent_wavevectors": 6, "frequency_cm-1": 22, "speed_km_per_s": 3.6, "lifetime_ps": 140, "percent_of_heat": 1.8}, {"branch": 3, "at": "q = (1/21, 0, 1/3)", "equivalent_wavevectors": 6, "frequency_cm-1": 22, "speed_km_per_s": 3.6, "lifetime_ps": 130, "percent_of_heat": 1.7}, {"branch": 2, "at": "q = (1/21, 0, 0)", "equivalent_wavevectors": 6, "frequency_cm-1": 10, "speed_km_per_s": 2.1, "lifetime_ps": 300, "percent_of_heat": 1.6}, {"branch": 3, "at": "q = (1/21, 1/21, 1/3)", "equivalent_wavevectors": 12, "frequency_cm-1": 34, "speed_km_per_s": 3.4, "lifetime_ps": 55, "percent_of_heat": 1.1}, {"branch": 1, "at": "q = (1/21, 0, 0)", "equivalent_wavevectors": 6, "frequency_cm-1": 8, "speed_km_per_s": 1.8, "lifetime_ps": 270, "percent_of_heat": 0.9}, {"branch": 3, "at": "q = (2/21, 0, 0)", "equivalent_wavevectors": 6, "frequency_cm-1": 38, "speed_km_per_s": 3.7, "lifetime_ps": 69, "percent_of_heat": 0.8}, {"branch": 3, "at": "q = (1/21, 1/21, 0)", "equivalent_wavevectors": 6, "frequency_cm-1": 32, "speed_km_per_s": 3.6, "lifetime_ps": 68, "percent_of_heat": 0.8}], "heat_capacity_weighted_anharmonic_linewidth_percent_of_frequency": 0.68, "cubic_forces_at_classical_thermal_displacements_percent_of_harmonic": 19, "four_phonon_percent_of_heat_carrying_phonons_scattering": 14, "tunnelling_percent_of_conductivity": 0}, "ground_state": {"method": "r²SCAN+rVV10", "program": "dft", "energy_above_hull_meV_per_atom": 18, "magnetic_order": "none"}, "notes_on_the_results": {"notes": ["The conductivity would be 23% higher without four-phonon scattering, and 10% lower in the relaxation-time approximation.", "Our own correction for the longest sound waves, which phono3py's mesh samples poorly, gives 6% of the conductivity.", "By the fitted force constants, the lowest optical mode at Γ is 48 cm⁻¹, moving the atoms mostly perpendicular to c, with 82% of its kinetic energy on In and 18% on S; and the lowest mode of the waves that double the cell, at q = (0, 0, 3/2), is 22 cm⁻¹, moving the atoms mostly perpendicular to c, with 79% of its kinetic energy on In and 21% on S. Under 40 cm⁻¹ the fit can be off by tens of cm⁻¹, and can hide a weak instability.", "A separate calculation of its harmonic spectrum, by frozen waves, found no imaginary mode at its own wavevectors.", "The remaining notes are on the crystal's structure and ground state.", "The crystal lies 18 meV per atom above another structure of this formula, a measured one (COD 1540925) in space group Pnnm."]}, "run_times": {"this_property": ["Drawing of randomly displaced supercells: 1 s on 4 vCPUs (AMD EPYC).", "r²SCAN+rVV10 single point, 46 runs: from 6 s (32 atoms, 2×2×2 k-mesh) to 22 s (32 atoms, 24 k-points) on 16 vCPUs (AMD EPYC), summing to 8.2 min.", "r²SCAN+rVV10 single point, 66 runs: from 10 s (16 atoms, 18 k-points) to 23 s (24 atoms, 12 k-points) on 4 vCPUs (AMD EPYC), summing to 18 min.", "r²SCAN DFPT permittivity and Born charges with their ground state (4 atoms, 256 k-points, 1,372-point k-mesh for the density and further k-points of its own for the field's response): 85 s on 4 vCPUs (AMD EPYC).", "phono3py and FourPhonon, phonon Boltzmann transport with three-phonon scattering and randomly sampled four-phonon processes, after a fit of force constants to given forces (4 atoms, 3,969 three-phonon q-points): 4.7 min on 16 vCPUs (Intel Xeon).", "Together these used 4.7 vCPU-hours."]}}